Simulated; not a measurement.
{"formula": "MgCdSe2", "space_group": "P-4m2", "property": "self-trapping of a carrier as a small polaron", "of": {"carrier": "hole"}, "method": {"name": "r²SCAN+rVV10 supercell at one k-point, searched from several distortions in PBEsol, with the carrier's self-interaction avoided by taking its energy from an orbital of the distorted, neutral cell and its forces from a run with a twentieth of it, and corrected for the cell's size", "program": "VASP 6.6.1, with our DFT code for the permittivities, and pydefect 0.10.1 for the correction", "known_error": "In 34 cases in oxides and halides, of which only three were free holes, it agreed with measurement on whether a carrier traps itself."}, "notes": ["A starting distortion around a single atom was calculated for Se, and for no other element.", "The remaining notes are on the crystal's structure and ground state.", "The gap in r²SCAN+rVV10 is typically 20 to 30% too narrow, by our tests."], "structure": {"cell": {"a": 4.259, "c": 5.991}, "sites": [["Mg", "1a", 0, 0, 0], ["Cd", "1c", 0.5, 0.5, 0.5], ["Se", "2g", 0, 0.5, 0.2388]], "relaxed_in": "r²SCAN+rVV10", "starting_structure": "a calculated one, made by putting other elements into a structure from the Materials Project or the Crystallography Open Database and relaxing it with the learned potential PET-OMat"}, "values": {"trapping_energy_eV": 0.0}, "ground_state": {"method": "r²SCAN+rVV10", "program": "our DFT code", "energy_above_hull_meV_per_atom": 14, "magnetic_order": "none"}, "notes_on_the_results": {"notes": ["The supercell has 48 atoms, and its images lie 11.3 Å apart. In that cell, at one k-point, VASP relaxed three starting distortions with PBEsol, in which none bound the hole, and then the likeliest that hadn't stayed localised with r²SCAN+rVV10. In r²SCAN+rVV10, at that k-point, the undistorted cell's highest filled orbital is 86% on Se and 12% on Cd, counting only what lies within spheres about the atoms.", "No self-trapped hole was found. Held on a single Se (one with 2 Cd and 2 Mg neighbours), it costs 0.24 eV more than a free hole at the valence-band top, and is on the verge of spreading out. So the trapping energy is given as 0. A large polaron, wider than the cell, isn't ruled out."]}, "run_times": {"this_property": ["Our DFT code, r²SCAN single point, 2 runs (4 atoms): 3 s (96 k-points) and 7 s (360 k-points) on 4 vCPUs (Intel Xeon).", "Our DFT code, r²SCAN single point with band energies, 2 runs (4 atoms, 96 k-points): 4 s (bands at 3 k-points) and 7 s (bands at 78 k-points) on 4 vCPUs (Intel Xeon).", "Our DFT code, r²SCAN DFPT Γ-point phonons, permittivity and Born charges with their ground state (4 atoms, 150 k-points, 600-point k-mesh for the field's response in a reduced basis): 3.1 min on 4 vCPUs (Intel Xeon).", "pydefect, finite-size charge corrections, 3 runs: 2 to 3 s each on 4 vCPUs, summing to 8 s."]}}